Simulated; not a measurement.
{"formula": "Ba2Sr2In2N", "space_group": "I4_1/amd", "property": "orbital make-up of the electronic states", "method": {"name": "r²SCAN, with Löwdin's projections of the states", "program": "our DFT code", "known_error": "In our tests on 61 crystals, our DFT code and VASP agreed within 0.05 eV on a centre and 1 point on a share nine times in ten, but another choice of orbitals often changes a share by 10 to 60% of itself, and typically moves a centre by 0.1 eV, or by 0.3 for an early metal's d and 0.7 for a metal's p."}, "notes": ["Our DFT code projects the states on free atoms' orbitals, made orthogonal by Löwdin's method, and our own script averages over energy, so counts and shares are approximate.", "A shell's centre is the mean energy of the middle 80% of its filled states, over all its element's atoms, and its marks are the means around their 10% and 90% points. Its count includes its share of the bonds, so a formally empty shell has one too.", "What a shell has below the lowest energy that is counted, as in the 2s bands of N, O and F, is left out, so its count can be short.", "Energies are from the Fermi level, and states are counted down to −12 eV, or −17 for Ba 5p and In 5s. A shell may have gaps between its marks, so its centre is a mean and needn't be a level. Weight in a distant band can pull a mark far out, and the centre too.", "Densities of states are of both spins, and are converged to about 5%, except beside narrow peaks and in dips. Those at the Fermi level are averaged over about 0.1 eV, so beside a steep edge they take in its tail.", "The rest of the states lies in shells that aren't named, such as most elements' outer s, or in no orbital, as between the atoms. Most metals' empty p shells aren't projected on, so their neighbours' counts and shares take in part of that weight.", "The empty d shells of Ba and Sr are projected on for the shares, and not for the counts.", "The d shells of Ba and Sr are wide enough to take in part of the neighbours' states, so their weight at the Fermi level can be too high.", "These states are calculated without spin–orbit coupling, which would split Ba 5p and In 5p."], "caution": "The crystal's structure or ground state is in some doubt; see the notes after the results.", "values": {"filled_shells": {"Ba 5p": {"electrons_per_atom": 5.9, "centre_eV": -13.63, "lower_mark_eV": -14.3, "upper_mark_eV": -12.7}, "In 5s": {"electrons_per_atom": 1.6, "centre_eV": -4.9, "lower_mark_eV": -5.8, "upper_mark_eV": -3.6}, "In 5p": {"electrons_per_atom": 2.8, "centre_eV": -0.84, "lower_mark_eV": -2.7, "upper_mark_eV": -0.2}, "N 2p": {"electrons_per_atom": 4.8, "centre_eV": -1.76, "lower_mark_eV": -2.5, "upper_mark_eV": -1.1}}, "states_at_the_fermi_level_per_eV_per_atom": 0.63, "mean_states_per_eV_per_atom_in_ranges_from_the_fermi_level": {"−1.5 to 0 eV": 0.76, "−0.3 to 0 eV": 0.64, "0 to 0.3 eV": 0.4, "0 to 1.5 eV": 0.46}, "shares_at_the_fermi_level_percent": {"In 5p": 47, "Ba 5d": 28, "Sr 4d": 14, "N 2p": 4, "In 5s": 1, "the rest": 7}, "states_at_the_fermi_level_per_eV_per_atom_of_its_element": {"Ba 5d": 0.63, "Sr 4d": 0.31, "In 5s": 0.013, "In 5p": 1.04, "N 2p": 0.16}}, "structure": {"origin_choice": 2, "cell": {"a": 5.344, "c": 31.537}, "sites": [["Ba", "8e", 0, 0.25, 0.792], ["Sr", "8e", 0, 0.25, 0.1257], ["In", "8e", 0, 0.25, 0.286], ["N", "4a", 0, 0.75, 0.125]], "relaxed_in": "r²SCAN", "starting_structure": "a calculated one, made by putting other elements into a structure from the Materials Project or the Crystallography Open Database and relaxing it with the learned potential PET-OMat"}, "ground_state": {"method": "r²SCAN", "program": "our DFT code", "energy_above_hull_meV_per_atom": 31, "magnetic_order": "ferromagnetic", "kind_of_order_is_decided_in_this_method": false}, "notes_on_the_results": {"notes": ["Within 1.5 eV of the Fermi level the density of states, per eV and atom and averaged over about 0.1 eV, is highest (1.03) at −1.45 eV. It stays above half of that from −1.93 to +0.08 eV, which reaches beyond those 1.5 eV. Within 1.5 eV of the Fermi level it is lowest (0.14) at +0.45 eV.", "The remaining notes are on the crystal's structure and ground state.", "The magnetic order is undecided, since a rougher run with opposed spins, which are slight within the atomic spheres, ended near or below parallel spins and wasn't followed up. DFT often gives a metal weak moments that the real one lacks, so this one's may not be real."]}, "run_times": {"this_property": ["Our DFT code, r²SCAN single point with density of states, 4 runs (14 atoms, 13×13×13 k-mesh for the density of states, spin-polarised): from 2.6 min (7×7×7 k-mesh) to 4.7 min (10×10×10 k-mesh) on 16 vCPUs (AMD EPYC), summing to 14 min.", "Of these, the runs added for the analysis of the shells (methods run: r²SCAN) used 1.8 vCPU-hours.", "Of these, the runs added for the analysis of the Fermi level (methods run: r²SCAN) used 2.0 vCPU-hours.", "A calculation may also rest on runs that weren't added for it."]}}